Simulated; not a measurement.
{"formula": "MgCO3", "space_group": "R-3c", "property": "point defect", "of": {"defect": "interstitial Mg"}, "method": {"name": "r²SCAN supercell at one k-point, searched from several starting structures in PBEsol, corrected for its size, and set against HSE06's band edges", "program": "VASP 6.6.1, with our DFT code for the band edges and the permittivity, and pydefect 0.10.1 for the correction", "known_error": "This sort of defect wasn't checked systematically, but donors' levels deeper than 0.1 eV were 0.4 eV from measured ones on average, and anion vacancies' 0.6 eV; formation energies were 0.5 eV off for Schottky and Frenkel pairs, nearly all in halides, and a like calculation of neutral oxygen vacancies was 0.8 eV off."}, "notes": ["Charges from +2 to −2 were calculated, in a supercell of 110 atoms whose images lie 10.3 Å apart. There, at one mean-value k-point, away from Γ, VASP relaxed eleven defect structures with PBEsol, and then, with r²SCAN, the best at each charge that the defect held. A relaxation stops, often at its first step in the second functional, once it is predicted to gain under 4 meV more in the first or 8 meV in the second, and that gain is counted. One that runs out of steps may have up to 50 meV left. The size correction (after Kumagai and Oba) uses a static permittivity of 5.5 to 7.1 by axis.", "Only its likeliest places were calculated, so a lower one may have been missed. Only the nearest neighbours are listed, so longer bonds may be left out. HSE06 often makes so wide a gap too narrow, by a few tenths of an eV or, in the widest, by over 2 eV, so levels may lie further from one edge or both than is given, and one just inside the true gap may be missed. The edges' error also passes into the formation energies of charged states, and of those with a shallow or localised carrier.", "The remaining notes are on the crystal's structure and ground state.", "The gap in r²SCAN is typically 20 to 30% too narrow, by our tests."], "caution": "Some of these results are doubtful; see the notes after them.", "structure": {"cell": {"a": 4.636, "c": 14.949}, "sites": [["Mg", "6b", 0, 0, 0], ["C", "6a", 0, 0, 0.25], ["O", "18e", 0.277, 0, 0.25]], "relaxed_in": "r²SCAN", "starting_structure": "a measured one from the Crystallography Open Database"}, "values": {"host_band_gap_eV": 7.16, "stable_charges": [2, 1, 0], "further_charges_may_be_stable": true, "transition_levels": [{"charges": "+2/+1", "above_valence_band_eV": 3.26, "below_conduction_band_eV": 3.91}, {"charges": "+1/0", "above_valence_band_eV": 4.8, "below_conduction_band_eV": 2.37}], "formation_energy_with_fermi_level_at_valence_band_top_eV": {"+2": -1.49, "+1": 1.76, "0": 6.56}, "formation_energy_with_fermi_level_in_mid_gap_eV": 5.34, "growth_for_these_energies": {"favours_the_defect": "most", "chemical_potentials_from_elements_at_0_K_eV": {"Mg": -3.39}, "in_equilibrium_with": ["elemental C", "solid MgO from the Materials Project"]}, "opposite_growth": {"chemical_potentials_from_elements_at_0_K_eV": {"Mg": -5.86}, "in_equilibrium_with": ["O₂ gas at 1000 K and 1 bar", "solid CO₂ from the Materials Project"], "adds_to_formation_energy_eV": 2.47}, "unpaired_electrons": {"+2": 0, "+1": 1, "0": 0}, "capture_of_a_carrier": {"charge_before": 2, "captures": "electron", "zero_phonon_line_eV": 3.91, "relaxation_energy_eV": 2.18, "mean_phonon_energy_meV": 79, "huang_rhys_factor": 27.7, "classical_barrier_to_nonradiative_capture_eV": 0.34, "emission_peak_if_radiative_eV": 1.72, "emission_width_at_300_K_eV": 1.02}}, "ground_state": {"method": "r²SCAN", "program": "our DFT code", "energy_above_hull_meV_per_atom": 0, "magnetic_order": "none"}, "notes_on_the_results": {"notes": ["Aligned by the mean electrostatic potential, HSE06's valence-band top lies 0.94 eV below r²SCAN's, and its conduction-band bottom 0.44 eV above r²SCAN's, whose gap is 5.78 eV with the supercell's settings. Unless it is said below, a deep level stays put while those edges move, so its depth changes by that edge's shift.", "At a charge of +2, it has 6 O at 1.88 to 2.24 Å and 1 C at 1.99 Å. At a charge of +1, with one unpaired electron and 65% of the atoms' spin on one C, it has 6 O at 1.94 to 2.05 Å and 1 C at 2.02 Å. At a charge of 0, it has 6 O at 1.96 to 1.99 Å and 1 C at 2.11 Å. At a charge of −1, with one unpaired electron and 73% of the atoms' spin on three C, it has 6 O at 1.97 Å and 1 C at 2.11 Å.", "At a charge of −2 it or the atoms near it can rearrange, but the best such structure that was found misses being stable by 0.58 eV where it comes nearest: it has 4 O at 1.85 to 2.06 Å and 1 C at 2.01 Å.", "From its element at 0 K, whatever else that would form, it costs 3.39 eV less.", "At a charge of +2 the defect can capture an electron from the conduction-band bottom, which frees 3.91 eV. The atoms then move, by 2.0 amu^½ Å in mass-weighted distance, and give 2.18 eV to phonons, so the emission peaks at 1.72 eV. Of that relaxation, 0.43 eV is the correction for the cell's size, mostly for the ions' polarisation beyond it. The motion and its forces are only those within the cell. By the forces that set off that motion, the phonons' mean energy is 79 meV, and so the Huang–Rhys factor is 28. That makes the band 0.98 eV wide at half its height in the cold, and 1.02 eV at 300 K. The two states' parabolas cross 0.34 eV up, which is the classical barrier to capture without light. Any error in HSE06's gap passes into these energies. Stiff modes rule the phonons' mean energy, so the Huang–Rhys factor is a lower bound. The electron is taken from its band's edge, though by this method it first traps itself in this crystal, by 1.32 eV, which would lower the zero-phonon line by as much. In our tests in GaN, this method's emission peaks were 0.15 to 0.9 eV too low.", "At a charge of −1 the defect has more electrons than its kind usually holds. The extra electrons may be trapped on the host's atoms beside it, and no run shows whether they would be lower if trapped far away.", "At a charge of −1, but for the move of the conduction-band bottom to HSE06's, electrons are bound hardly more deeply than in the perfect crystal, if at all, and may lie on the host. So that charge isn't counted. Whether a charge more negative than 0 is stable isn't known, since that turns on an energy that this method can't give.", "These numbers aren't settled, and are only for information. With the Fermi level at the valence-band top, the formation energy came out at 13.33 eV at a charge of −1 and 21.08 eV at −2. Counted from the valence-band top, the runs put the level (0/−1) at 6.77 eV.", "O₂ is taken as no richer than at 1000 K and 1 bar, and all else is at 0 K. With the Fermi level less than 0.75 eV above the valence-band top its energy is below zero, so it would form until it had pushed the Fermi level back.", "The remaining notes are on the crystal's structure and ground state.", "Learned potentials relaxed some other structures of this formula and put them higher, and DFT didn't calculate them, so one may still be lower."]}, "run_times": {"this_property": ["Our DFT code, r²SCAN single point (10 atoms, 100 k-points): 6 s on 4 vCPUs (AMD EPYC).", "Our DFT code, HSE06 single point with band energies (10 atoms, 4×4×4 k-mesh, bands at 4 k-points): 15 s on 16 vCPUs (AMD EPYC).", "Our DFT code, r²SCAN single point with band energies (10 atoms, 200 k-points, bands at 4 k-points): 4 s on 4 vCPUs (AMD EPYC).", "Our DFT code, r²SCAN DFPT Γ-point phonons, permittivity and Born charges with their ground state (10 atoms, 100 k-points, further k-points of its own for the field's response): 9 s on 16 vCPUs (AMD EPYC).", "pydefect, finite-size charge corrections, 15 runs: 2 to 3 s each on 4 vCPUs (AMD EPYC), summing to 43 s.", "Its runs, timed or not, include those on the perfect crystal, and any on an element, but not those behind its hull of competing phases."]}}